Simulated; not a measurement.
{"formula": "Sr2MnNbO6", "space_group": "I4/m", "property": "altermagnetism and spin splitting", "method": {"name": "r²SCAN+U (U = 1.7 eV on Mn)", "program": "dft", "known_error": "Its classing of a given order agreed with a second analysis for all 137 antiferromagnets in our tests, so it is as sure as the calculated order and structure."}, "notes": ["These values belong to the calculated collinear order, which may well not be the real one, and another order would have others.", "In the calculated order, spins are opposed in half of the Mn–Mn pairs at 5.58 Å and in all at 5.68 Å. The real crystal's pattern can be another.", "The remaining notes are on the crystal's structure and ground state.", "In our tests on oxides, the gap in r²SCAN with a U missed measured ones by 0.5 eV on average, and was about as often too wide as too narrow.", "r²SCAN+U can choose the wrong magnetic order, or give one to a crystal that really has none."], "caution": "The crystal's structure or ground state is in some doubt; see the notes after the results.", "values": {"is_altermagnet": false, "largest_spin_moment_within_a_sphere_μB": 3.27}, "structure": {"cell": {"a": 5.675, "c": 7.766}, "sites": [["Sr", "4d", 0, 0.5, 0.25], ["Mn", "2a", 0, 0, 0], ["Nb", "2b", 0, 0, 0.5], ["O", "4e", 0, 0, 0.243], ["O", "8h", 0.223, 0.2899, 0]], "relaxed_in": "r²SCAN+U (U = 1.7 eV on Mn)", "starting_structure": "a calculated one from the Materials Project"}, "ground_state": {"method": "r²SCAN+U", "program": "dft", "energy_above_hull_meV_per_atom": 9, "magnetic_order": "antiferromagnetic"}, "notes_on_the_results": {"notes": ["It isn't an altermagnet, since a translation takes one spin's atoms to the other's, which makes the two spins' bands the same at every k-point. None of the orders that were searched is one.", "The remaining notes are on the crystal's structure and ground state.", "The crystal lies 9 meV per atom above another structure of this formula, one from the Materials Project in space group P2_1/m."]}}